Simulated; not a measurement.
{"formula": "PaNp2S3", "space_group": "C2/m", "property": "magnetic ground state among collinear orders", "method": {"name": "r²SCAN", "program": "dft", "known_error": "On compounds of Ce, Yb and the actinides in our tests, it told rightly whether a magnet has a net moment or is an antiferromagnet in 29 of 41, and gave moments to 30 of 43 that have no magnetic order."}, "notes": ["The moments are spins alone, and a site's is that within a sphere whose radius is about 0.4 of its atom's shortest bond.", "A label such as Np1 counts that element's sites, in the structure's order.", "The values with spin–orbit coupling rest on a further run, with no atom moved and the spins started along c. All the others leave it out. A small change in an actinide's spin doesn't show that the coupling matters little.", "Few compounds of Pa have been made, so a missing competing phase is likelier than usual.", "A partly filled 5f shell has several states in r²SCAN, and a calculation can end in one that is up to 0.1 eV per atom above the lowest, with another gap and another ranking of the magnetic orders. In our tests, r²SCAN's volumes for metals with moments on uranium, plutonium or americium ran from 6% too small to 15% too large.", "The moments on protactinium and neptunium are the spins alone, without the orbital moment, which opposes the spin and is usually as large or larger. The real moments on protactinium and neptunium, and their order, may be quite different, and in many such metals they vanish.", "The fillings of the 5f orbitals in these states weren't compared, so some of the difference between them may not be a coupling of the spins.", "DFT can miss strong correlation in the 5f bands of protactinium and neptunium, so the real states at the Fermi level may be quite different.", "r²SCAN can give a metal moments that are too large, or that the real one lacks, and can choose the wrong order."], "caution": "Some of these results are doubtful; see the notes after them.", "values": {"magnetic_order": "ferrimagnetic", "kind_of_order_is_decided_in_this_method": true, "net_moment_μB_per_formula_unit": 3.52, "magnetisation_T": 0.31, "site_moments_μB": {"Pa": -0.49, "Np1": -3.55, "Np2": 3.62, "Np3": 3.63}, "spin_polarisation_at_fermi_level_percent": -10, "with_spin_orbit": {"sizes_of_spin_moments_μB": {"Pa": 0.33, "Np": 3.41}, "net_spin_moment_μB_per_formula_unit": 3.49}, "without_it_on_the_same_k_points": {"sizes_of_spin_moments_μB": {"Pa": 0.48, "Np": 3.61}, "net_spin_moment_μB_per_formula_unit": 3.53}, "list_of_orders": [{"order": "the ground state's order (spins opposed in none of the Np3–Np3 pairs at 3.89 Å, none of the Np2–Np3 pairs at 3.93 Å, all of the Np1–Np3 pairs at 3.94 Å, none of the Np2–Np3 pairs at 3.97 Å, all of the Np1–Np2 pairs at 5.59 Å and all of the Np1–Np3 pairs at 5.61 Å)", "energy_meV_per_magnetic_atom": -26}, {"order": "spins opposed in all of the Np3–Np3 pairs at 3.89 Å, half of the Np2–Np3 pairs at 3.93 Å, half of the Np1–Np3 pairs at 3.94 Å, all of the Np2–Np3 pairs at 3.97 Å, all of the Np1–Np2 pairs at 5.59 Å and all of the Np1–Np3 pairs at 5.61 Å", "energy_meV_per_magnetic_atom": -14.3}, {"order": "spins opposed in none of the Np3–Np3 pairs at 3.89 Å, all of the Np2–Np3 pairs at 3.93 Å, none of the Np1–Np3 pairs at 3.94 Å, none of the Np2–Np3 pairs at 3.97 Å, all of the Np1–Np2 pairs at 5.59 Å and all of the Np1–Np3 pairs at 5.61 Å (0.3 μB on Pa)", "energy_meV_per_magnetic_atom": -3.0}, {"order": "parallel spins", "energy_meV_per_magnetic_atom": 0}]}, "structure": {"cell": {"a": 6.757, "b": 11.709, "c": 6.974, "beta": 108.87}, "sites": [["Pa", "4g", 0, 0.3336, 0], ["Np", "2a", 0, 0, 0], ["Np", "2d", 0, 0.5, 0.5], ["Np", "4h", 0, 0.1653, 0.5], ["S", "4i", 0.2532, 0, 0.7529], ["S", "8j", 0.2506, 0.1682, 0.2482]], "relaxed_in": "r²SCAN", "starting_structure": "a calculated one from the Alexandria database"}, "ground_state": {"method": "r²SCAN", "program": "dft", "energy_above_hull_meV_per_atom": 3}, "notes_on_the_results": {"notes": ["By their coarse meshes of k-points, the list's energies can be several meV off.", "The polarisation is averaged over about 0.1 eV, and is negative since it favours the minority spin.", "Spins are parallel out to 3.92 Å, and opposed in all of the Np1–Np3 pairs at 3.99 Å and in all of the Np1–Np2 pairs at 3.99 Å. The pairs that S bridges at over 140° are Np–S–Pa at 5.58 Å (179°), all opposed; and Np–S–Np at 5.59 Å (179°), all opposed.", "This is the lowest state found from 18 collinear starts. The list's distances and energies, per Np, are from rougher runs with fewer k-points, on the structure relaxed from parallel spins. With the two compared states relaxed and with the full k-points, this state lies 29 meV per Np below parallel spins. The list leaves out further states, from +9.2 up."]}}